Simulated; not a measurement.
{"formula": "Mg3ZnS4", "space_group": "P-43m", "property": "point defect", "of": {"defect": "Al on Zn's site"}, "method": {"name": "r²SCAN supercell at one k-point, searched from several starting structures in PBEsol, corrected for its size, and set against HSE06's band edges", "program": "VASP 6.6.1, with our DFT code for the band edges and the permittivity, and pydefect 0.10.1 for the correction"}, "notes": ["Charges from +1 to −1 were calculated, in a supercell of 48 atoms whose images lie 9.7 Å apart. There, at one mean-value k-point, away from Γ, VASP relaxed eleven defect structures with PBEsol, and then, with r²SCAN, the best at each charge that the defect held. A relaxation stops, often at its first step in the second functional, once it is predicted to gain under 4 meV more in the first or 8 meV in the second, and that gain is counted. One that runs out of steps may have up to 50 meV left. The size correction (after Kumagai and Oba) uses a static permittivity of 6.8.", "The remaining notes are on the crystal's structure and ground state.", "The gap in r²SCAN is typically 20 to 30% too narrow, by our tests."], "caution": "Some of these results are doubtful; see the notes after them.", "structure": {"cell": {"a": 5.594}, "sites": [["Mg", "3c", 0, 0.5, 0.5], ["Zn", "1a", 0, 0, 0], ["S", "4e", 0.2437, 0.2437, 0.2437]], "relaxed_in": "r²SCAN", "starting_structure": "a calculated one from the Alexandria database"}, "values": {"host_band_gap_eV": 4.1, "stable_charges": [1, 0, -1], "transition_levels": [{"charges": "+1/0", "above_valence_band_eV": 4.02, "below_conduction_band_eV": 0.08, "kind": "shallow donor"}, {"charges": "0/-1", "above_valence_band_eV": 4.1, "below_conduction_band_eV": 0.0}], "formation_energy_with_fermi_level_at_valence_band_top_eV": {"+1": -2.62, "0": 1.4, "-1": 5.5}, "formation_energy_with_fermi_level_in_mid_gap_eV": -0.57, "growth_for_these_energies": {"favours_the_defect": "most", "chemical_potentials_from_elements_at_0_K_eV": {"Al": -0.28, "Zn": 0.0}, "in_equilibrium_with": ["the phases into which the crystal would decompose, in its place", "elemental Zn", "solid ZnS from the Materials Project", "solid ZnAl₂S₄ from the Materials Project"]}}, "ground_state": {"method": "r²SCAN", "program": "our DFT code", "energy_above_hull_meV_per_atom": 35, "magnetic_order": "none"}, "notes_on_the_results": {"notes": ["Aligned by the mean electrostatic potential, HSE06's valence-band top lies 0.45 eV below r²SCAN's, and its conduction-band bottom 0.08 eV above r²SCAN's, whose gap is 3.57 eV with the supercell's settings. Unless it is said below, a deep level stays put while those edges move, so its depth changes by that edge's shift.", "The level (+1/0) is shallow: no deeper state of its electron was found by a search that began in PBEsol, and a hydrogen-like model with a calculated band mass of 0.27 free-electron masses binds it by roughly 0.078 eV.", "At a charge of +1, it has 4 S at 2.30 Å, where Zn had 4 S at 2.36 Å. At a charge of −1, it has 3 S at 2.36 Å and 3 Mg at 2.87 Å, where Zn had 4 S at 2.36 Å (of which 1 S is now 3.58 Å away), and lies 1.2 Å off the site.", "These energies put the crystal 35 meV per atom above its competing phases of other formulas, so it is taken as level with them, which narrows the chemical potentials' range or fixes them.", "With the Fermi level less than 2.62 eV above the valence-band top its energy is below zero, so it would form until it had pushed the Fermi level back.", "The level (0/−1) lies so near the conduction-band bottom that the charge −1 may not be stable. Only the nearest neighbours are listed, so longer bonds may be left out. HSE06 often makes so wide a gap too narrow, by a few tenths of an eV or, in the widest, by over 2 eV, so levels may lie further from one edge or both than is given, and one just inside the true gap may be missed. The edges' error also passes into the formation energies of charged states, and of those with a shallow or localised carrier."], "on_the_method": {"known_error": "Twenty donors' levels were 0.15 eV from measured ones on average, but the seven deeper than 0.1 eV were 0.4 off and the worst 1.4; formation energies were 0.5 eV off for Schottky and Frenkel pairs, nearly all in halides, and a like calculation of neutral oxygen vacancies was 0.8 eV off."}}, "run_times": {"this_property": ["Our DFT code, r²SCAN single point (8 atoms, 54 k-points): 2 s on 4 vCPUs (AMD EPYC 9R45).", "Our DFT code, HSE06 single point (8 atoms, 32 k-points): 11 s on 16 vCPUs (AMD EPYC).", "Our DFT code, r²SCAN single point with band energies (8 atoms, 108 k-points, bands at 4 k-points): 6 s on 4 vCPUs (AMD EPYC).", "Our DFT code, r²SCAN DFPT Γ-point phonons, permittivity and Born charges with their ground state (8 atoms, 54 k-points, further k-points of its own for the field's response): 38 s on 4 vCPUs (AMD EPYC).", "pydefect, finite-size charge corrections, 17 runs: 2 to 3 s each on 4 vCPUs (AMD EPYC), summing to 36 s.", "Its runs, timed or not, include those on the perfect crystal, and any on an element, but not those behind its hull of competing phases."]}}